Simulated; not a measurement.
{"material": "amorphous Ge₅Se₉₅", "family": "selector and phase-change alloys", "design": {"base": "Se", "second": "Ge", "second_percent": 5, "third": null, "third_percent": 0, "fourth": null, "fourth_percent": 0}, "nominal_atomic_percent": {"Ge": 5.0, "Se": 95.0}, "method": "One cell of this glass, which learned potentials quenched from the melt and DFT then relaxed. One cell's values scatter about the glass's. The melts were cooled under a load, which was chosen to bring six trial glasses near their measured densities. So fast a quench leaves more disorder than a real glass has, and the composition may really crystallise or unmix. VASP then calculated the cells in r²SCAN+rVV10 at one k-point, without spin. A cell counts as relaxed if no force is over 0.15 eV/Å. A learned potential proposes how the ions follow a strain or a field, and directions in which it slides are pinned. That can leave one cell's modulus a fifth too high. The moduli are Voigt's averages, an upper bound. Neighbours are counted within 0.4 Å of the sum of their covalent radii but not across four-membered rings, and their means are over the atoms. The mean bond length averages each kind of bond's median. The formation energy is from the elements' crystals and molecules, whose runs had their own cutoff and k-meshes, with no correction. The electrons' responses are plain r²SCAN's. The spectrum is of independent electrons on a finer mesh, with the empty bands raised by HSE06's shift. Tauc's line is fitted where α is 100,000 to 400,000 per cm. The index is at 1550 nm, from that spectrum alone. The index leaves out the defects' absorption, below the Tauc gap or under 0.25 eV in r²SCAN. A nearly gapless cell's index can be a fifth from the others'.", "check_against_measurements": {"summary": "Against measurements on chalcogenide films and glasses, this method's mean error, and its root-mean-square error in a change, were: density 3% low and 4% (32 cases, and 1 with no value); Young's modulus 14% low and 20% (32 cases); index 7% high and 11% (18 cases); dielectric constant κ 4% high and 24% (8 cases, and 2 with no value); Tauc gap 22% low and 29% (27 cases). Over amorphous materials of all sorts, they were 1% high and 2% for 50 bond lengths, and 1% high and 13% for 53 coordination numbers. Between like materials the Tauc gap did no better than predicting no change. There were too few cases to judge dielectric constant κ. No formation energy or thermal conductivity was compared.", "properties": {"density": {"bar": "met", "least_change_taken_as_resolved": "10%"}, "Young's modulus": {"bar": "missed, with an error in a change of 20%, against a bar of 13% and 44% for predicting no change", "least_change_taken_as_resolved": "22%"}, "refractive index": {"bar": "missed, with an error in a change of 11%, against a bar of 3.5% and 22% for predicting no change", "least_change_taken_as_resolved": "13%"}, "mean bond length": {"bar": "missed, with an error in a change of 2.7% among films, against a bar of 2% and 22% for predicting no change", "least_change_taken_as_resolved": "4%"}, "mean coordination number": {"bar": "missed, with an error in a change of 13% (15% among films), against a bar of 10% and 69% for predicting no change", "least_change_taken_as_resolved": "17%"}}, "failed": {"Tauc gap, between like materials": "an error in a change of 29%, against a bar of 9% and 24% for predicting no change"}}, "atoms_in_the_cell": {"Ge": 5, "Se": 95}, "density_g_per_cm3": 4.248, "youngs_modulus_gpa": 13.224, "mean_coordination": 2.1, "mean_bond_length_angstrom": 2.365, "formation_energy_ev_per_atom": 0.056, "bulk_modulus_gpa": 11.086, "shear_modulus_gpa": 5.081, "failures": [], "structure_from_the_learned_potential": {"cubic_cell_side_angstrom": 14.563, "positions_angstrom": {"Ge": [[14.205, 11.301, 10.09], [13.364, 6.825, 6.801], [2.184, 6.035, 7.746], [5.962, 14.252, 11.135], [6.205, 7.18, 3.61]], "Se": [[10.232, 2.202, 14.457], [13.679, 3.84, 1.309], [12.948, 5.84, 2.236], [13.227, 10.779, 1.838], [11.714, 0.764, 0.89], [1.449, 9.791, 13.229], [0.751, 13.229, 13.395], [2.494, 3.89, 0.179], [1.59, 12.814, 1.026], [14.07, 7.957, 8.802], [8.146, 2.128, 9.333], [8.661, 2.596, 1.727], [7.681, 11.801, 2.095], [1.905, 2.462, 7.731], [6.917, 1.121, 12.816], [0.727, 6.114, 9.653], [5.277, 10.168, 14.186], [4.161, 3.169, 13.219], [11.459, 5.49, 7.354], [4.877, 1.005, 9.491], [0.795, 10.26, 4.984], [2.497, 7.096, 3.429], [8.659, 14.067, 6.644], [8.725, 0.668, 2.924], [3.056, 1.031, 5.011], [5.735, 5.336, 14.217], [10.099, 2.696, 10.499], [7.619, 9.055, 3.989], [10.973, 11.334, 1.9], [5.788, 4.486, 10.637], [7.684, 3.797, 7.729], [3.112, 8.148, 7.089], [12.387, 7.584, 13.694], [14.225, 12.919, 2.324], [12.671, 8.339, 5.089], [4.825, 12.478, 14.161], [0.908, 4.148, 13.033], [4.084, 7.859, 11.728], [1.826, 11.275, 9.194], [10.572, 8.816, 6.012], [12.647, 2.114, 2.579], [7.327, 6.994, 0.468], [6.821, 8.835, 7.569], [11.369, 4.485, 5.174], [5.711, 12.454, 4.999], [10.694, 11.176, 8.817], [9.161, 9.428, 13.928], [12.92, 10.693, 8.11], [11.599, 13.453, 11.472], [10.42, 2.431, 5.678], [1.003, 8.875, 3.078], [2.397, 7.66, 13.385], [13.513, 13.537, 6.331], [3.584, 4.097, 7.931], [4.402, 7.627, 2.113], [14.407, 2.067, 13.042], [4.159, 12.911, 11.962], [13.345, 3.502, 9.128], [4.189, 13.731, 8.131], [7.323, 12.766, 8.029], [7.528, 13.946, 1.252], [1.858, 13.545, 8.404], [7.109, 5.416, 12.25], [14.091, 1.159, 5.764], [1.748, 0.624, 12.665], [11.744, 13.191, 4.72], [4.999, 3.188, 2.58], [7.173, 9.943, 12.805], [5.174, 1.289, 14.347], [7.908, 7.028, 8.552], [11.04, 11.206, 11.142], [11.996, 6.235, 11.791], [13.965, 9.852, 12.013], [0.657, 5.655, 5.9], [0.772, 2.414, 9.798], [7.879, 13.045, 10.308], [4.693, 0.878, 3.451], [4.707, 8.973, 8.598], [11.858, 1.666, 9.31], [8.767, 7.856, 10.595], [11.172, 6.657, 0.915], [8.099, 2.766, 5.654], [3.755, 5.9, 10.544], [11.097, 7.772, 10.25], [10.345, 11.464, 14.198], [13.798, 13.602, 10.554], [7.763, 5.797, 2.429], [9.338, 7.451, 4.513], [5.7, 5.772, 5.465], [2.102, 12.14, 4.662], [5.584, 11.22, 2.94], [3.936, 11.374, 6.012], [0.879, 1.229, 3.848], [4.103, 4.49, 4.266], [9.949, 12.202, 5.737]]}}, "structure_relaxed_by_dft": {"cubic_cell_side_angstrom": 14.541, "positions_angstrom": {"Ge": [[14.296, 11.353, 10.047], [13.359, 6.744, 6.746], [2.207, 5.97, 7.625], [5.993, 14.368, 11.163], [6.241, 7.097, 3.652]], "Se": [[10.346, 1.755, 14.106], [13.71, 3.755, 1.637], [12.607, 5.714, 2.243], [13.187, 10.892, 1.675], [11.898, 0.556, 0.841], [1.58, 9.846, 13.093], [0.778, 13.315, 13.376], [2.32, 4.03, 0.251], [1.578, 12.887, 1.037], [14.128, 7.928, 8.693], [8.13, 2.111, 9.118], [8.824, 2.529, 1.241], [7.506, 11.795, 2.087], [1.885, 2.414, 7.731], [6.855, 1.239, 12.883], [0.856, 6.135, 9.591], [5.287, 10.177, 14.027], [3.97, 3.52, 13.102], [11.381, 5.497, 7.302], [4.938, 1.099, 9.479], [0.798, 10.287, 4.896], [2.52, 7.152, 3.308], [8.561, 14.017, 6.691], [8.512, 0.783, 2.696], [3.11, 1.014, 5.109], [5.603, 5.475, 14.298], [10.04, 2.783, 10.281], [7.623, 9.009, 4.092], [10.949, 11.335, 2.031], [5.826, 4.268, 10.836], [7.424, 3.718, 7.541], [3.175, 8.089, 6.95], [12.301, 7.434, 13.593], [14.187, 12.998, 2.329], [12.708, 8.293, 5.041], [4.769, 12.48, 14.064], [0.725, 4.278, 13.081], [4.212, 7.831, 11.583], [1.941, 11.335, 9.149], [10.68, 8.878, 6.05], [12.466, 1.987, 2.607], [7.411, 6.958, 0.564], [7.015, 8.153, 7.405], [11.33, 4.397, 5.15], [5.723, 12.342, 5.172], [10.796, 11.444, 8.922], [9.148, 9.676, 14.01], [12.941, 10.697, 8.128], [11.919, 13.048, 12.086], [10.294, 2.382, 5.71], [1.139, 9.009, 2.924], [2.533, 7.747, 13.302], [13.466, 13.673, 6.486], [3.603, 4.033, 7.912], [4.499, 7.638, 2.09], [14.283, 2.153, 13.008], [4.188, 12.945, 11.844], [13.352, 3.628, 9.024], [4.258, 13.747, 8.193], [7.419, 12.694, 8.232], [7.072, 13.962, 1.308], [1.923, 13.633, 8.487], [7.095, 5.346, 12.393], [13.998, 1.323, 5.862], [1.676, 0.766, 12.627], [11.781, 13.201, 4.831], [4.929, 3.144, 2.53], [7.248, 10.025, 12.737], [4.93, 1.533, 14.15], [7.875, 6.62, 8.961], [10.983, 11.02, 11.193], [12.147, 6.074, 11.655], [14.062, 9.805, 11.874], [0.644, 5.526, 5.833], [0.72, 2.387, 9.769], [8.024, 13.296, 10.458], [4.54, 0.816, 3.359], [4.908, 8.779, 8.352], [11.82, 1.805, 9.082], [8.945, 7.822, 10.675], [10.995, 6.302, 0.645], [8.004, 2.764, 5.442], [3.906, 5.842, 10.451], [11.246, 7.594, 10.111], [9.963, 11.882, 14.505], [13.497, 13.59, 10.426], [7.785, 5.677, 2.498], [9.323, 7.415, 4.746], [5.592, 5.676, 5.475], [2.075, 12.218, 4.793], [5.52, 11.132, 3.122], [3.872, 11.348, 6.134], [0.915, 1.244, 4.028], [3.996, 4.464, 4.171], [9.938, 12.227, 5.808]]}}, "run_times": ["melt and quench on a learned NEP in LAMMPS, and an anneal on PET-MAD-S 1.6, 6 runs (100 atoms): 659 to 1,454 s each on 4 vCPUs (AMD EPYC, Intel Xeon).", "r²SCAN+rVV10 relaxation in VASP, 6 runs (100 atoms): 532 to 2,334 s each on 16 vCPUs (AMD EPYC, Intel Xeon).", "r²SCAN response to a field in VASP, 4 runs (100 atoms): 1,470 to 2,421 s each on 16 vCPUs (AMD EPYC, Intel Xeon).", "r²SCAN+rVV10 force constants in VASP, 4 runs (100 atoms): 501 to 752 s each on 16 vCPUs (AMD EPYC).", "r²SCAN+rVV10 elastic constants in VASP, 6 runs (100 atoms): 792 to 1,431 s each on 16 vCPUs (AMD EPYC, Intel Xeon).", "HSE06 levels in VASP, 4 runs (100 atoms): 128 to 249 s each on 16 vCPUs (AMD EPYC).", "r²SCAN optical spectrum in VASP, 4 runs (100 atoms): 661 to 989 s each on 16 vCPUs (AMD EPYC)."]}